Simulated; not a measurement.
{"formula": "K2CdP2O7", "space_group": "C2/c", "property": "electronic permittivity and Born charges", "method": {"name": "HSE06 perturbation theory, with the ions held, on the structure from r²SCAN", "program": "dft", "known_error": "In our tests of HSE06 on 19 crystals without moments, the electronic permittivity was typically 2% from the measured one, and at worst 35% too low."}, "notes": ["The indices and the reflectance, at normal incidence, hold well below the gap and above the vibrations, and the polarisability is by Clausius and Mossotti's relation. A single permittivity is a mean over directions, and the single index and the reflectance follow from the mean electronic permittivity. The principal indices are listed lowest first, and the birefringence is their spread.", "Tensors have x along a and y in the plane of a and b, and a Born tensor is that of the atom at its site's listed position, with a row for each direction of the field. An element's sites are numbered in the structure's order.", "The structure's stability wasn't tested in HSE06.", "The remaining notes are on the crystal's structure and ground state.", "The gap in r²SCAN is typically 20 to 30% too narrow, by our tests."], "structure": {"cell": {"a": 9.766, "b": 5.56, "c": 12.806, "beta": 106.88}, "sites": [["K", "8f", 0.1497, 0.2073, 0.668], ["Cd", "4c", 0.25, 0.25, 0], ["P", "8f", 0.027, 0.2828, 0.3699], ["O", "4e", 0, 0.1554, 0.25], ["O", "8f", 0.1048, 0.4818, 0.8654], ["O", "8f", 0.1123, 0.0957, 0.4467], ["O", "8f", 0.1241, 0.3219, 0.1215]], "relaxed_in": "r²SCAN", "starting_structure": "a measured one from the Crystallography Open Database"}, "values": {"electronic_permittivity": 2.57, "refractive_index": 1.6, "principal_refractive_indices": [1.599, 1.605, 1.606], "birefringence": 0.007, "reflectance_below_the_gap": 0.054, "electronic_polarisability_Å3_per_formula_unit": 13.6, "electronic_permittivity_tensor": [[2.57, 0, -0.01], [0, 2.58, 0], [-0.01, 0, 2.56]], "born_charges_e": [{"site": "K", "mean": 1.21, "tensor": [[1.2, -0.05, 0.01], [-0.04, 1.23, 0.03], [-0.01, 0.03, 1.19]]}, {"site": "Cd", "mean": 2.59, "tensor": [[2.68, -0.03, -0.11], [0.04, 2.72, -0.25], [0.03, 0.08, 2.36]]}, {"site": "P", "mean": 3.4, "tensor": [[3.41, -0.05, 0.06], [0.1, 3.23, -0.47], [-0.11, 0.34, 3.55]]}, {"site": "O1", "mean": -1.88, "tensor": [[-1.08, 0, 0.32], [0, -1.31, 0], [0.32, 0, -3.24]]}, {"site": "O2", "mean": -1.65, "tensor": [[-1.58, 0.52, -0.09], [0.54, -2.04, 0.1], [-0.17, 0.32, -1.34]]}, {"site": "O3", "mean": -1.62, "tensor": [[-1.37, 0.41, -0.3], [0.38, -1.87, 0.57], [-0.3, 0.56, -1.62]]}, {"site": "O4", "mean": -1.69, "tensor": [[-2.46, -0.11, 0.22], [-0.07, -1.26, -0.08], [0.41, 0.01, -1.34]]}]}, "ground_state": {"method": "r²SCAN", "program": "dft", "energy_above_hull_meV_per_atom": 0, "magnetic_order": "none"}, "run_times": {"this_property": ["HSE06 single point (24 atoms, 9 k-points): 12 s on 16 vCPUs (AMD EPYC).", "HSE06 DFPT permittivity and Born charges with their ground state (24 atoms, 9 k-points, further k-points of its own for the field's response): 80 s on 16 vCPUs (AMD EPYC).", "Together these used 25 vCPU-minutes."]}}